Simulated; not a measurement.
{"formula": "Ti5Mn4Rh", "space_group": "P4/mmm", "property": "altermagnetism and spin splitting", "method": {"name": "r²SCAN", "program": "dft", "known_error": "Its classing of a given order agreed with a second analysis for all 137 antiferromagnets in our tests, so it is as sure as the calculated order and structure."}, "notes": ["The remaining notes are on the crystal's structure and ground state.", "r²SCAN can give a metal moments that are too large, or that the real one lacks, and can choose the wrong order."], "caution": "The crystal's structure or ground state is in some doubt; see the notes after the results.", "structure": {"cell": {"a": 3.01, "c": 15.162}, "sites": [["Ti", "1a", 0, 0, 0], ["Ti", "2g", 0, 0, 0.204], ["Ti", "2g", 0, 0, 0.3931], ["Mn", "2h", 0.5, 0.5, 0.0998], ["Mn", "2h", 0.5, 0.5, 0.3001], ["Rh", "1d", 0.5, 0.5, 0.5]], "relaxed_in": "r²SCAN", "starting_structure": "a calculated one from the Open Quantum Materials Database"}, "values": {"is_altermagnet": false, "largest_spin_moment_within_a_sphere_μB": 2.27}, "ground_state": {"method": "r²SCAN", "program": "dft", "energy_above_hull_meV_per_atom": 4, "magnetic_order": "antiferromagnetic", "kind_of_order_is_decided_in_this_method": false}, "notes_on_the_results": {"notes": ["In the calculated order, spins are parallel out to 6.02 Å, and opposed in all of the Mn2–Mn2 pairs at 6.06 Å and in none at 6.73 Å. An element's sites are numbered as they come in the structure. The real crystal's pattern can be another.", "It isn't an altermagnet, since a translation takes one spin's atoms to the other's, which makes the two spins' bands the same at every k-point. None of the orders that were searched is one.", "The remaining notes are on the crystal's structure and ground state.", "The magnetic order is undecided, since the lowest states are too close to rank with confidence."]}}